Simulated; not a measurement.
{"formula": "RbNbNiS3", "space_group": "P2_1/m", "property": "orbital make-up of the electronic states", "method": {"name": "r²SCAN, with Löwdin's projections of the states", "program": "our DFT code", "known_error": "In our tests on 61 crystals, our DFT code and VASP agreed within 0.05 eV on a centre and 1 point on a share nine times in ten, but another choice of orbitals often changes a share by 10 to 60% of itself, and typically moves a centre by 0.1 eV, or by 0.3 for an early metal's d and 0.7 for a metal's p."}, "notes": ["Our DFT code projects the states on free atoms' orbitals, made orthogonal by Löwdin's method, and our own script averages over energy, so counts and shares are approximate.", "A shell's centre is the mean energy of the middle 80% of its filled states, over all its element's atoms, and its marks are the means around their 10% and 90% points. Its count includes its share of the bonds, so a formally empty shell has one too.", "Energies are from the Fermi level, and states are counted down to −12 eV, or −17 for Rb 4p, Nb 4d and S 3p. A shell may have gaps between its marks, so its centre is a mean and needn't be a level. Weight in a distant band can pull a mark far out, and the centre too.", "Densities of states are of both spins, and are converged to about 5%, except beside narrow peaks and in dips. Those at the Fermi level are averaged over about 0.1 eV, so beside a steep edge they take in its tail.", "The empty d shell of Rb isn't projected on, though those of Ca, Sr and Ba are. So the other atoms' figures take in part of that weight, and can read up to about a fifth higher than they would beside one of those three.", "The rest of the states lies in shells that aren't named, such as most elements' outer s, or in no orbital, as between the atoms. Most metals' empty p shells aren't projected on, so their neighbours' counts and shares take in part of that weight.", "These states are calculated without spin–orbit coupling, which would split Rb 4p."], "caution": "The crystal's structure or ground state is in some doubt; see the notes after the results.", "structure": {"cell": {"a": 8.667, "b": 3.562, "c": 9.335, "beta": 116}, "sites": [["Rb", "2e", 0.2619, 0.25, 0.2432], ["Ni", "2e", 0.4096, 0.25, 0.8896], ["Nb", "2e", 0.7987, 0.25, 0.3265], ["S", "2e", 0.3818, 0.25, 0.641], ["S", "2e", 0.7056, 0.25, 0.0456], ["S", "2e", 0.9757, 0.25, 0.6383]], "relaxed_in": "r²SCAN", "starting_structure": "a calculated one from the Open Quantum Materials Database"}, "values": {"filled_shells": {"Rb 4p": {"electrons_per_atom": 6.0, "centre_eV": -12.1, "lower_mark_eV": -12.6, "upper_mark_eV": -11.9}, "Ni 3d": {"electrons_per_atom": 8.8, "centre_eV": -2.21, "lower_mark_eV": -4.7, "upper_mark_eV": -0.8}, "Nb 4d": {"electrons_per_atom": 4.0, "centre_eV": null, "lower_mark_eV": null, "upper_mark_eV": -1.0}, "S 3p": {"electrons_per_atom": 4.7, "centre_eV": -4.19, "lower_mark_eV": -6.0, "upper_mark_eV": -1.7}}, "states_at_the_fermi_level_per_eV_per_atom": 0.079, "mean_states_per_eV_per_atom_in_ranges_from_the_fermi_level": {"−1.5 to 0 eV": 0.44, "−0.3 to 0 eV": 0.1, "0 to 0.3 eV": 0.29, "0 to 1.5 eV": 0.59}, "shares_at_the_fermi_level_percent": {"Ni 3d": 40, "Nb 4d": 32, "S 3p": 24, "the rest": 4}, "states_at_the_fermi_level_per_eV_per_atom_of_its_element": {"Ni 3d": 0.19, "Nb 4d": 0.15, "S 3p": 0.037}}, "ground_state": {"method": "r²SCAN", "program": "our DFT code", "energy_above_hull_meV_per_atom": 1, "magnetic_order": "none"}, "notes_on_the_results": {"notes": ["Part of Nb 4d lies far down, among the s bands, which pull its lower mark down to −9.7 eV, and can pull its centre too, which comes out at −3.96 eV, so neither is given as a value.", "Within 1.5 eV of the Fermi level the density of states, per eV and atom and averaged over about 0.1 eV, is highest (1.24) at +1.35 eV. Within 1.5 eV of the Fermi level it is lowest (0.057) at −0.05 eV.", "The remaining notes are on the crystal's structure and ground state.", "The ground state's bands, in r²SCAN, touch or overlap only slightly, and that functional can close a real gap."]}, "run_times": {"this_property": ["Our DFT code, r²SCAN single point with density of states (12 atoms, 250 k-points, 1,296-point k-mesh for the density of states): 82 s on 16 vCPUs (Intel Xeon)."]}}